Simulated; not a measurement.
{"formula": "Sr3Sc2O5Te", "space_group": "P4/mmm", "property": "surface energy and band edges", "of": {"face": "(1 1 3)", "termination": "half a plane of Sc2Te, with 2 O at 0.98 Å beneath it as cut"}, "method": {"name": "r²SCAN on a slab", "program": "dft"}, "notes": ["The cut leaves half of one plane on each side, and a face that ends in a whole plane can have very different values.", "The cut breaks 12.1 Sr–O (2.55 to 3.02 Å), 7.2 Sr–Te (3.48 Å), 4.8 Sc–O (2.08 Å) and 3.6 Sc–Te (3.63 Å) bonds per nm², for the two new faces together.", "The slab is bare and stoichiometric. A learned potential (PET-OMat) chose its cut and starting positions, from which r²SCAN relaxed it, with its middle held.", "The values leave out spin–orbit coupling.", "The remaining notes are on the crystal's structure and ground state.", "The gap in r²SCAN is typically 20 to 30% too narrow, by our tests."], "caution": "Some of these results are doubtful; see the notes after them.", "structure": {"cell": {"a": 4.129, "c": 11.179}, "sites": [["Sr", "1a", 0, 0, 0], ["Sr", "2g", 0, 0, 0.3307], ["Sc", "2h", 0.5, 0.5, 0.1757], ["O", "1c", 0.5, 0.5, 0], ["O", "4i", 0, 0.5, 0.1974], ["Te", "1d", 0.5, 0.5, 0.5]], "relaxed_in": "r²SCAN", "starting_structure": "a calculated one, made by putting other elements into a structure from the Materials Project or the Crystallography Open Database and relaxing it with the learned potential PET-OMat", "slab": {"atoms": 110, "thickness_A": 11.5, "surface_cell": {"a": 11.68, "b": 14.5, "gamma": 78.4}}}, "values": {"surface_energy_J_per_m2": null, "ionisation_energy_eV": null, "electron_affinity_eV": null}, "ground_state": {"method": "r²SCAN", "program": "dft", "energy_above_hull_meV_per_atom": 14, "magnetic_order": "none"}, "notes_on_the_results": {"notes": ["More than 3.5 Å below the face, neighbouring atoms move 0.6 Å against each other as the slab relaxes, so it may no longer be a piece of this crystal. So its figures are unreliable, and none is given as a value."], "on_the_method": {"known_error": "None applies, since it gives no value."}}, "run_times": {"this_property": ["The learned potential PET-OMat, first guess at the structure, which DFT may not use (11 atoms): 10 s on 4 vCPUs (AMD EPYC).", "The learned potential PET-OMat, screening and relaxations of candidate slabs, 3 runs (at most 128 atoms): from 2.9 min (1 face) to 5.8 min (12 faces) on 16 vCPUs, summing to 12 min.", "r²SCAN relaxation in a fixed cell (22 atoms, 9 k-points, cell with vacuum, 8 steps): 58 s on 4 vCPUs (Intel Xeon).", "r²SCAN relaxation in a fixed cell, 4 runs (cell with vacuum): from 12 s (44 atoms, 9 k-points, 7 steps) to 2.5 min (110 atoms, 4 k-points, 17 steps) on 16 vCPUs (AMD EPYC), summing to 5.6 min.", "r²SCAN single point, 5 runs: from 18 s (22 atoms, 9 k-points, cell with vacuum) to 59 s (44 atoms, 16 k-points, cell with vacuum) on 4 vCPUs (Intel Xeon), summing to 3.0 min.", "r²SCAN single point, 5 runs: from 9 s (22 atoms, 44 k-points) to 2.3 min (110 atoms, 4 k-points, cell with vacuum) on 16 vCPUs, summing to 4.6 min.", "r²SCAN single point with band energies, 2 runs (cell with vacuum): 27 s (44 atoms, 16 k-points, bands at 17 k-points) and 2.2 min (132 atoms, 6 k-points, bands at 14 k-points) on 16 vCPUs (AMD EPYC).", "r²SCAN single point with band energies, 2 runs (11 atoms, bands at 1 k-point): 11 s (36 k-points) and 12 s (50 k-points) on 4 vCPUs (Intel Xeon).", "HSE06 single point with band energies (11 atoms, 50 k-points, bands at 2 k-points): 10 s on 16 vCPUs (AMD EPYC).", "HSE06 single point, 2 runs (cell with vacuum): 69 s (22 atoms, 9 k-points) and 99 s (88 atoms, 2 k-points) on 16 vCPUs.", "Together these used 7.7 vCPU-hours.", "These runs were for 3 cuts of its faces together."]}}